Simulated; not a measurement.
{"material": "A free film of rock salt (Fm-3m) GaN with (110) faces, 9 layers of cations thick, at its crystal's own lattice, bare", "series": ["A free film of rock salt (Fm-3m) GaN with (110) faces, at its crystal's own lattice, bare. What changes is the thickness.", "A free film of a compound in the phase rock salt (Fm-3m) with (110) faces, 9 layers of cations thick, at its crystal's own lattice, bare. What changes is the compound."], "method": "Plane-wave PAW DFT in VASP 6.6.1, with static nuclei and a 600 eV cutoff, on a neutral periodic film of Ga9N9 with 14 Å of vacuum and a dipole correction. It was cut from the crystal's r²SCAN+rVV10 structure (indexed on a cell of 4.218, 4.218 and 4.218 Å at 90.0°, 90.0° and 90.0°), with a face of 2.982 × 4.218 Å at 90.0°. Energies are on a 5×3 k-mesh that is shifted off Γ. Levels are on a 6×4 one with Γ, which can miss a band's edge, and so are HSE06's energies, as differences from r²SCAN+rVV10's. One-shot HSE06 is HSE06's energy and levels on r²SCAN+rVV10's orbitals, without self-consistency. There is no vibrational energy, substrate or electrode. The learned potential PET-MAD, with an electrostatic term of ours, relaxed 187 arrangements of a face on 1 cut between the layers of cations, with the inside held, and then 30 whole films. It also relaxed 6 starts made from the forms that like films take at another thickness or strain, in a smaller cell or in a like compound. With steps from PET-MAD, r²SCAN+rVV10 relaxed 2 structures, and this is the lowest that keeps the phase. The others ended -2.86 eV from it. No larger cell was searched, and no other phase unless this film or a like one fell into it. Every atom was free, with no symmetry. The other functionals' values are single points on that structure and on its crystal's. By our own marks, a film keeps its phase if at most a twentieth of its middle layers' bonds break, as few are new, and as vectors they lie within 0.35 Å of the crystal's on average. A bond that moves by over 1.2 Å counts as broken.", "known_errors": ["r²SCAN+rVV10's bare surface energies, as means over Wulff shapes, against 17 measured on oxides, nearly all by calorimetry on powders: 28% off on average (our mark is 25%), and 7 are too large in size; the changes between them are 79% off (mark 50%), and 37 of 49 go the right way. This missed our marks. The measurements disagree too: monoclinic ZrO2 has 3.45 J/m² by its heat of solution (Radha et al., 2009), and 1.93 by that of adsorbing water (Drazin and Castro, 2015).", "r²SCAN+rVV10's shifts of the outer atoms, against 18 from diffraction on TiO2, Al2O3, MgO and ZnO: 64% off on average (our mark is 40%), and 12 are too large in size; 16 of 18 have the right sign. This missed our marks.", "The crystals' ionisation energies in HSE06, one-shot or self-consistent, against 9 from photoemission on oxides and GaN: 7% off on average (our mark is 10%), and 3 are too large in size; the changes between them are 71% off (mark 50%), and 24 of 27 go the right way. This missed our marks.", "A search with twice the effort, from another seed, found a lower form, by over 0.02 J/m², in 0 of 40 bare films that keep their phase. The largest gain was 0.00 J/m², or 0% of their mean surface energy.", "The records give the forms so found, but a film with no such start may have missed as much.", "In PBEsol, Quantum ESPRESSO's energies for each area differ from VASP's by 1.1% on average, in 82 of our bare films.", "On average over the 22 of our bare GaN films that had both, one-shot HSE06 differs from self-consistent HSE06 by 0.2% in the energy for each area, +0.15 eV (+2.4%) in the ionisation energy and -0.00 eV (-0.1%) in the gap."], "doubts": ["Some of these results are doubtful; see the notes after them."], "thickness_at_the_crystal's_density_nm": 1.34, "r²SCAN+rVV10_phase": "Of the 30 bonds that its middle has as cut, it has broken 0, and it has made 0 new. As vectors they lie 0.03 Å from the crystal's. The coordination there is 6.0. So it keeps its phase. It is only metastable, as another film that was found lies 2.86 eV a cell (318 meV per cation) lower in r²SCAN+rVV10, at the same lattice. Of the 30 bonds that that one's middle has as cut, it has broken 20, and it has made 3 new. As vectors they lie 1.24 Å from the crystal's. The coordination there is 4.1. So it has left its phase, as it was cut. Of the compound's crystals that we calculated, each turned and strained to fit, the nearest to its middle is zinc blende (F-43m), with the atoms a root-mean-square 0.61 Å off, and the next is rock salt (Fm-3m), at 0.70 Å. That is no close fit.", "energies": {"about": "The film's energy over that of its crystal, for the area of its two faces, so it's their mean.", "surface_energy_J_per_m2": {"r²SCAN+rVV10": 2.374, "r²SCAN": 2.061, "PBEsol": 1.934, "LDA": 2.116, "one-shot HSE06": 2.087, "HSE06": 2.075, "spread_as_percent_of_the_main_value": 19}, "the_compound's_usual_phase": "wurtzite (P6₃mc)", "the_film's_energy_over_that_phase's_crystal_meV_per_cation": {"r²SCAN+rVV10": 1281.9, "r²SCAN": 1289.0, "PBEsol": 1210.7, "LDA": 1241.7, "one-shot HSE06": 1335.8, "HSE06": 1329.8}, "its_own_crystal's_part_of_that_meV_per_cation": {"r²SCAN+rVV10": 867.8, "r²SCAN": 929.5, "PBEsol": 873.2, "LDA": 872.5, "one-shot HSE06": 971.7, "HSE06": 967.8}}, "r²SCAN+rVV10_stress": {"about": "The film's stress beyond its crystal's, as the mean of its two faces. It's positive where a face would shrink, and x is along the cell's first axis.", "surface_stress_N_per_m": {"xx": -5.27, "yy": 7.54, "xy": 0.02}}, "levels_eV": {"the_top's_vacuum_over_the_bottom's": {"r²SCAN+rVV10": 0.02, "r²SCAN": 0.01, "PBEsol": 0.01, "LDA": 0.01}, "a_triplet's_energy_over_this_state_in_r²SCAN+rVV10": "about 1.4. "}, "r²SCAN+rVV10_structure": {"about": "Coordinations are Hoppe's effective ones, with their weighted bond lengths. An anion's charge is Bader's, with its hydrogens'. A face's anions are those down to 1.2 Å under its outer layer of cations.", "space_group_within_0.05_A": "Pmmm", "its_cut_leaves_two_like_faces": true, "the_crystal": {"coordination": 6.0, "bond_A": 2.109, "bader_charge_e": 1.74, "anions": ["1 N on 6 cations at 2.11 Å, -1.74 e"]}, "layers_of_cations_from_the_top": {"coordination": [3.9, 5.6, 5.9, 6.0, 6.0, 6.0, 5.9, 5.6, 3.9], "bond_A": [2.057, 2.07, 2.114, 2.102, 2.112, 2.102, 2.114, 2.07, 2.057], "bader_charge_e": [1.43, 1.71, 1.73, 1.73, 1.74, 1.73, 1.73, 1.71, 1.43]}, "spacings_between_them_A": [1.298, 1.631, 1.437, 1.508, 1.507, 1.437, 1.631, 1.298], "their_changes_from_the_crystal's_percent": [-12.9, 9.4, -3.6, 1.1, 1.1, -3.6, 9.3, -12.9], "each_face's_anions_and_any_foreign_ones_inside": {"top": ["1 N on 4 cations at 2.04 Å, -1.45 e"], "bottom": ["1 N on 4 cations at 2.04 Å, -1.45 e"]}, "cell_A": [[2.982, 0.0, 0.0], [0.0, 4.218, 0.0], [0.0, 0.0, 25.7]], "fractional_positions": {"N": "0.5025 0.9985 0.7286; 0.0014 0.4984 0.6757; 0.4983 0.9984 0.6151; 0.9988 0.4983 0.5582; 0.4990 0.9983 0.5000; 0.9992 0.4982 0.4418; 0.4994 0.9981 0.3849; 0.9982 0.4978 0.3243; 0.4979 0.9979 0.2714", "Ga": "0.5019 0.4987 0.7285; 0.0024 0.9986 0.6780; 0.4994 0.4987 0.6145; 0.9989 0.9985 0.5586; 0.4990 0.4985 0.5000; 0.9990 0.9983 0.4413; 0.4991 0.4982 0.3854; 0.9981 0.9980 0.3220; 0.4981 0.4981 0.2715"}}, "notes_on_the_results": {"doubts": ["The gap of the film is only 0.29 eV in r²SCAN+rVV10, so electrons may have moved between its faces or into empty states. Its k-mesh is then too coarse, so its energies and the vacuum's step are unsure, and no band edge is given.", "Any faces with which it leaves its phase are passed over, so its faces needn't be those that it has at other thicknesses.", "No barrier towards the lower film was calculated, so this one may only rest on a shoulder on the way there."]}, "run_times": ["a crystal's r²SCAN+rVV10 relaxation in VASP, with steps from PET-MAD, 4 runs (2 to 4 atoms): 209 to 715 s each on 8 vCPUs (AMD EPYC).", "a search of the faces with the learned potential PET-MAD, 2 runs (18 atoms): 102 to 141 s each on 16 vCPUs (Intel Xeon).", "a film's r²SCAN+rVV10 relaxation in VASP, with steps from PET-MAD, 3 runs (18 atoms): 232 to 1,442 s each on 16 vCPUs (AMD EPYC, Intel Xeon).", "relaxations with the learned potential PET-MAD (18 atoms): 38 s on 8 vCPUs (AMD EPYC).", "a film's single points in VASP, in r²SCAN+rVV10, r²SCAN, PBEsol and the LDA, with Bader's charges by critic2 (18 atoms): 544 s on 16 vCPUs (AMD EPYC).", "a film's r²SCAN+rVV10 single point in VASP, as a triplet (18 atoms): 796 s on 16 vCPUs (AMD EPYC).", "a film's one-shot HSE06 single point in VASP, after one in r²SCAN+rVV10 (18 atoms): 670 s on 16 vCPUs (AMD EPYC).", "a film's HSE06 single point in VASP, after one in r²SCAN+rVV10 (18 atoms): 4,437 s on 32 vCPUs (AMD EPYC).", "a crystal's single points in VASP, in r²SCAN+rVV10, r²SCAN, PBEsol and the LDA, with Bader's charges by critic2, 3 runs (2 to 4 atoms): 116 to 286 s each on 8 vCPUs (AMD EPYC).", "a crystal's one-shot HSE06 single point in VASP, after one in r²SCAN+rVV10, 3 runs (2 to 4 atoms): 186 to 320 s each on 8 vCPUs (AMD EPYC, Intel Xeon).", "a crystal's HSE06 single point in VASP, after one in r²SCAN+rVV10 (2 atoms): 2,273 s on 16 vCPUs (AMD EPYC).", "a crystal's HSE06 single point in VASP, after one in r²SCAN+rVV10, 2 runs (2 to 4 atoms): 1,223 to 1,666 s each on 32 vCPUs (AMD EPYC, Intel Xeon).", "a crystal's r²SCAN+rVV10 relaxation in VASP, with steps from PET-MAD (8 atoms): 533 s on 16 vCPUs (AMD EPYC)."]}